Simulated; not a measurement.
{"formula": "BiCu3Mn4O12", "space_group": "Im-3", "property": "magnetic ordering temperature, exchange couplings and magnons", "method": {"name": "r²SCAN linear response, with a classical Monte Carlo", "program": "The DFT code and UppASD 6.0.2"}, "notes": ["The spins are turned slightly, with all the electrons free to relax, and the energy is mapped on E = −Σ J e·e over pairs of unit vectors, so a positive J favours parallel spins.", "The response leaves out the U with which the crystal was relaxed.", "The Curie–Weiss temperature is much rougher than an ordering temperature, and can have the wrong sign where couplings compete.", "A coupling's neighbours are the number of such pairs that an atom of its first site has, on average.", "The values leave out spin–orbit coupling.", "The remaining notes are on the crystal's structure and ground state.", "r²SCAN+U can choose the wrong magnetic order, or give one to a crystal that really has none."], "caution": "Some of these results are doubtful; see the notes after them.", "values": {"curie_temperature_K": 297, "mean_field_temperature_K": 337, "curie_weiss_temperature_K": 337, "model_keeps_the_order": true, "magnon_bandwidth_meV": 84, "spin_wave_stiffness_meV_Å2": 341, "exchange_stiffness_pJ_per_m": 7.0, "mean_spins_with_what_they_induce_μB": {"Mn": 2.5}, "chief_couplings": [{"pair": "Mn–Mn", "distance_Å": 3.65, "neighbours": 6, "J_meV": 3.54}, {"pair": "Mn–Mn", "distance_Å": 5.16, "neighbours": 12, "J_meV": 3.83}, {"pair": "Mn–Mn", "distance_Å": 6.32, "neighbours": 6, "J_meV": 1.25}, {"pair": "Mn–Mn", "distance_Å": 6.32, "neighbours": 2, "J_meV": -0.07}, {"pair": "Mn–Mn", "distance_Å": 7.3, "neighbours": 6, "J_meV": 2.53}, {"pair": "Mn–Mn", "distance_Å": 8.16, "neighbours": 12, "J_meV": -0.23}, {"pair": "Mn–Mn", "distance_Å": 8.16, "neighbours": 12, "J_meV": -0.13}]}, "structure": {"cell": {"a": 7.303}, "sites": [["Bi", "2a", 0, 0, 0], ["Cu", "6b", 0, 0.5, 0.5], ["Mn", "8c", 0.25, 0.25, 0.25], ["O", "24g", 0, 0.1812, 0.3014]], "relaxed_in": "r²SCAN+U (U = 3 eV on Cu and 1.7 eV on Mn)", "starting_structure": "a calculated one from the Materials Project"}, "ground_state": {"method": "r²SCAN+U", "program": "dft", "energy_above_hull_meV_per_atom": 17, "magnetic_order": "ferrimagnetic"}, "notes_on_the_results": {"notes": ["An oxide or a halide without a gap is often a false metal, whose couplings can be far from the real crystal's.", "In this calculation it is a metal. The moment on Cu (0.59 μB) counts as induced, and not as a spin. Induced moments are by Hirshfeld's partitioning.", "All of one atom's couplings add up to: Mn +87.0 meV. The model fades them out between 12 and 24 Å, and each sum is of the faded ones, though the chief couplings are given whole.", "In the model this order is stable against every small turn, so no spiral, canting or other order lies lower.", "The magnons are from linear spin-wave theory without anisotropy. The higher magnons would be broadened by the electrons' spin flips.", "The response is on a k-mesh of 500 points, with a smearing of 0.1 eV.", "A metal's distant couplings converge slowly. In our test on 142 metals of up to 16 atoms, by the force theorem, a k-mesh 1.5 times as fine, with the couplings faded out by 36 Å, changed the mean-field temperature by a median 1%. It changed those stiffnesses and magnon speeds that we would give as values by a median 3%, and one in ten by over 14%, and it reversed the order's stability against small turns in 9 of the metals.", "The remaining notes are on the crystal's structure and ground state.", "The crystal's relaxation began in space group C2/m with 20 atoms in the primitive cell, and ended within 0.03 Å of the higher symmetry of space group Im-3.", "The crystal comes out as a metal with its U, which suits insulators: a U favours moments, and an order of charges or orbitals that would open a gap can be missed."]}, "run_times": {"this_property": ["r²SCAN single point (20 atoms, 72 k-points, spin-polarised, light settings): 2.0 min on 4 vCPUs (Intel Xeon).", "r²SCAN single point with exchange couplings (20 atoms, 500 k-points, spin-polarised): 19 min on 16 vCPUs (Intel Xeon).", "UppASD, classical Heisenberg Monte Carlo temperature scan with the model's ground state and spin waves (4 spins and 2,424 couplings per cell, supercells of some thousands of spins): 5.4 min on 2 vCPUs (AMD EPYC).", "Together these used 5.3 vCPU-hours."]}}